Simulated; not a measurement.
{"formula": "K2NaLaBr6", "space_group": "P2_1/c", "property": "relaxed structure and formation energy", "method": {"name": "r²SCAN+rVV10", "program": "dft"}, "notes": ["A learned potential took the relaxation's first steps, and DFT finished it. No distortion of lower symmetry was looked for, except any that an order of spins or orbitals brings, so the crystal may be unstable against one.", "The hull is built from a list of measured and predicted phases of these elements, in the same method. Most of those were relaxed by a learned potential and then loosely by DFT, which in a few left the potential's cell as it was.", "A label such as Br1 counts that element's sites, in the structure's order.", "The formation energy is relative to bcc K, bcc Na, double hcp La and solid Br₂.", "Our list of phases has no other structure of this formula, so none was compared.", "The gap of a halide in r²SCAN+rVV10 is typically 25 to 35% too narrow, by our tests."], "structure": {"cell": {"a": 7.494, "b": 8.16, "c": 13.121, "beta": 123.16}, "sites": [["K", "4e", 0.2098, 0.0907, 0.7459], ["Na", "2a", 0, 0, 0], ["La", "2d", 0.5, 0, 0.5], ["Br", "4e", 0.1213, 0.1888, 0.4408], ["Br", "4e", 0.2586, 0.6925, 0.4385], ["Br", "4e", 0.3721, 0.0375, 0.2468]], "relaxed_in": "r²SCAN+rVV10", "before_relaxation": {"source": "a calculated one from the Alexandria database", "space_group": "P2_1/c", "cell": {"a": 7.84, "b": 8.275, "c": 13.476, "beta": 123.91}, "sites": [["K", "4e", 0.2141, 0.0784, 0.7435], ["Na", "2a", 0, 0, 0], ["La", "2d", 0.5, 0, 0.5], ["Br", "4e", 0.1401, 0.1949, 0.4414], ["Br", "4e", 0.2471, 0.7045, 0.4361], ["Br", "4e", 0.3731, 0.0407, 0.2505]]}}, "values": {"formation_energy_eV_per_atom": -2.059, "energy_above_hull_meV_per_atom": 43, "cohesive_energy_eV_per_atom": 3.67, "band_gap_eV": 4.61, "gap_is_direct": true, "least_direct_gap_eV": 4.61, "density_g_per_cm3": 3.56, "volume_Å3_per_atom": 33.58, "magnetic_order": "none", "dimensions_of_bonding": 3, "is_polar": false, "nearest_neighbours_Å": {"Na–Br": 2.91, "La–Br": 2.93, "K–Br": 3.25}, "neighbours": {"K": "8 Br at 3.25 to 3.96 Å [1 more Br at 4.54 Å]", "Na": "6 Br (2 at 2.91, 2 at 2.93 and 2 at 2.94 Å) [NaBr₆ octahedron]", "La": "6 Br (2 at 2.93 and 4 at 2.94 Å) [LaBr₆ octahedron]", "Br1": "1 La at 2.94 Å, 1 Na at 2.94 Å and 3 K (1 at 3.27, 1 at 3.47 and 1 at 3.77 Å)", "Br2": "1 Na at 2.93 Å, 1 La at 2.94 Å and 3 K (1 at 3.29, 1 at 3.47 and 1 at 3.96 Å)", "Br3": "1 Na at 2.91 Å, 1 La at 2.93 Å and 2 K at 3.25 and 3.27 Å"}, "lowest_mixture_of_other_formulas": [{"formula": "K2LaBr5", "space_group": "Pnma", "share_of_atoms": 0.8, "formation_energy_eV_per_atom": -2.177, "structure_is_from": "the Materials Project"}, {"formula": "NaBr", "space_group": "Fm-3m", "share_of_atoms": 0.2, "formation_energy_eV_per_atom": -1.8, "structure_is_from": "the Materials Project"}], "energy_above_that_mixture_meV_per_atom": 43}, "notes_on_the_results": {"notes": ["Through its 6 Br, Na shares corners with 6 La. Through its 6 Br, La shares corners with 6 Na. That count leaves out K.", "No moments survive from a start with parallel spins.", "The band gap is direct, at Γ. The conduction bands are as low at the zone-boundary point k = (0.5, 0, 0), to within 0.01 eV. Here k is in the reciprocal axes of the conventional cell."], "on_the_method": {"known_error": "On compounds with a large volume per atom in our tests, it missed measured formation enthalpies by 0.06 eV per atom and volumes by 1.7% on average. Its competing phases and elements may have used any of our builds. Put on one zero, their energies agreed within 0.13 meV per atom in nine of ten, but about one magnetic run in fifty ended in another state."}}, "run_times": {"relaxation_and_ground_state": ["The learned potential PET-MAD, first guess at the structure, which DFT may not use (20 atoms): 11 s on 4 vCPUs (AMD EPYC).", "r²SCAN+rVV10 single point, 2 runs (20 atoms): 13 s (18 k-points, spin-polarised) and 27 s (60 k-points) on 16 vCPUs.", "r²SCAN+rVV10 relaxation (20 atoms, 18 k-points, 5 steps): 6 s on 16 vCPUs (AMD EPYC).", "r²SCAN+rVV10 single point with band energies, 2 runs (20 atoms, 18 k-points): 16 s (bands at 29 k-points) and 29 s (bands at 69 k-points) on 16 vCPUs (Intel Xeon).", "Together these used 25 vCPU-minutes."]}}